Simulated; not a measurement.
{"material": "amorphous SiO₂/largely crystalline HfO₂ with an oxide layer of 50% Be and 50% P", "family": "dipole layers between amorphous silica and largely crystalline hafnia", "design": {"dopant": "Be", "codopant": "P", "share": 50}, "added_cations_1e14_per_cm2": {"Be": 3.63, "P": 3.63}, "method": "Learned potentials made this structure. NEP89 quenched the two films, and PET-MAD relaxed them, and then, with every mass set to 25 u, melted the middle of the stack at 5000 K, held it at 3200 K for 4.5 ps, cooled it to 1400 K in 9 ps and then to 100 K, and relaxed it. r²SCAN at 500 eV (PAW, Γ point, dipole correction) then relaxed it for up to 12 steps, towards 0.12 eV/Å. Atoms tagged 0 stayed where the potentials put them, and those tagged 2 moved as one body. The undoped stacks' and crystalline oxides' values were calculated beforehand in the DFT code, with the same PAW files. A threshold shift is the vacuum step of a blank, which is the same stack with a layer of HfO₂, less this stack's. In trials with P alone, no chain of bonds joined the silica to the hafnia in 3 of 16 cells. The shift of such a cell is that of two separate faces with the oxide between them, and not of a bonded gate stack.", "check_against_measurements": "This method missed its check: for six elements, differences between mean shifts were 0.32 V off, where 0.25 was allowed and predicting no change gives 0.44. That supports a large change's direction, and not its size. The other quantities are unchecked. No measured shift was compared for Be. No measured shift was compared for P.", "limits": "There is no silicon channel, gate metal or fixed charge, and the layer was put at the interface by hand. The potentials have no explicit long-range electrostatics. PET-MAD's energies favour large dipoles more than r²SCAN's do, so it probably exaggerates differences between layers. The slab's free faces can set its gap. The melt's height is fixed by an assumed volume for each oxide, which the added thickness mostly repeats.", "note": "This is one small glass. Its step scatters from glass to glass by 0.6 to 1.2 V, depending on the layer, so only the mean of many is a prediction. A state's shares are as the DFT code divides it among the atoms, and another division would give other shares.", "zero_of_the_shifts": "The blank only adds HfO₂ to HfO₂, which should shift nothing, yet its vacuum step lies 0.26 ± 0.05 V from that of the stack with no layer, for an unknown cause. So the zero of these shifts is unsure by about that much, and those from the blank were mostly more negative than the measured ones. This layer's mean shift is negative from the blank and positive from the stack with no layer, so the calculation doesn't show which way it moves a threshold.", "threshold_shift_of_all_cells_V": {"mean": -0.254, "standard_error": 0.106, "cells": 126, "mean_from_the_stack_with_no_layer": 0.026}, "r2SCAN": {"vacuum_step_hafnia_less_silica_eV": -1.28, "slab_gap_eV": 4.338, "highest_filled_state_shares": {"Si": 0.0, "O": 0.95, "Hf": 0.05, "P": 0.0, "Be": 0.01}, "lowest_empty_state_shares": {"Si": 0.0, "O": 0.37, "Hf": 0.62, "P": 0.0, "Be": 0.01}, "threshold_shift_V": -0.413, "largest_force_left_eV_per_angstrom": 0.107, "dopants": {"Be": {"effective_coordination_number": 3.63, "oxygen_bond_angstrom": 1.604, "share_of_its_oxygens_on_Si": 0.13, "share_of_its_oxygens_on_Hf": 0.67}, "P": {"effective_coordination_number": 3.89, "oxygen_bond_angstrom": 1.529, "share_of_its_oxygens_on_Si": 0.4, "share_of_its_oxygens_on_Hf": 0.33}}, "Si_O_Si_bridges": 43, "oxygens_on_one_Si": 10, "O_O_bonds": 0}, "structure_from_the_learned_potentials": {"cell_angstrom": [10.5, 10.5, 29.0], "elements": "Si O O O O O Si O O O O O Si Si O Si O O O Si O O O Si O Si Si Si O O Si Si O Si Si Si O O O Si Si O Si O O Si O O O O O Si O Si O O O O Si O Si O Si O O O O O O O O O O O O O O O Hf Hf O O O O O Hf Hf Hf Hf O O O O O O O Hf O Hf Hf O Hf O Hf Hf O O O O O Hf O O O O O O Hf O O O Hf O O Hf Hf O Hf O O Hf O Hf Hf O Hf O O O O O O Hf Hf O O O P Be O Be O O O O P P O O O O Be O P Be O", "tags": "1101111100111111100001001000011101100010000010000010101010100010111001111112221212212121112122112122222122211121121221121211111222122122111222111111111111111111111111", "positions_angstrom": [[9.938, 2.964, 11.513], [0.323, 6.362, 12.329], [5.498, 1.942, 7.924], [7.978, 9.55, 11.528], [8.852, 2.505, 12.537], [5.676, 8.218, 11.918], [2.427, 6.6, 9.623], [3.681, 5.546, 15.138], [8.62, 5.064, 6.824], [3.021, 6.167, 8.13], [3.608, 1.152, 12.626], [6.986, 4.462, 10.963], [6.43, 9.355, 11.021], [5.953, 4.371, 12.171], [4.907, 5.592, 12.001], [9.456, 6.797, 13.093], [9.146, 8.377, 13.513], [2.45, 4.68, 5.921], [6.457, 4.384, 8.153], [3.416, 8.642, 6.385], [3.221, 0.674, 7.564], [8.252, 6.037, 9.322], [1.993, 8.897, 7.181], [6.089, 3.212, 7.101], [9.57, 6.311, 14.637], [8.752, 9.887, 7.446], [2.376, 6.126, 6.615], [6.188, 8.374, 7.936], [5.011, 3.895, 6.098], [3.882, 1.699, 10.059], [4.472, 7.148, 11.959], [4.674, 1.511, 11.471], [9.232, 0.253, 6.146], [8.308, 5.344, 10.763], [1.246, 5.075, 11.952], [0.744, 7.982, 7.707], [3.233, 3.182, 7.916], [9.786, 8.64, 7.618], [1.157, 7.565, 9.25], [7.53, 5.58, 7.94], [8.826, 3.444, 6.725], [0.48, 1.343, 7.764], [0.002, 1.269, 6.204], [3.533, 9.895, 5.354], [1.922, 5.324, 10.507], [3.462, 3.5, 6.317], [7.404, 2.807, 6.254], [4.726, 8.61, 7.318], [8.807, 0.345, 8.765], [3.287, 2.171, 5.41], [8.015, 0.407, 13.894], [3.953, 1.818, 8.465], [4.366, 1.071, 15.209], [2.821, 0.724, 5.957], [3.496, 7.335, 10.651], [9.991, 2.781, 5.797], [5.299, 2.91, 12.028], [9.069, 2.975, 8.267], [8.758, 9.915, 12.921], [6.768, 6.92, 7.518], [9.789, 1.638, 8.824], [0.836, 6.633, 6.777], [3.265, 1.499, 14.162], [7.237, 9.408, 7.272], [5.713, 0.301, 11.228], [10.286, 1.894, 10.329], [0.835, 3.527, 12.187], [3.229, 7.18, 5.704], [1.272, 0.677, 5.443], [9.581, 4.382, 10.755], [8.321, 6.39, 12.016], [6.264, 8.759, 9.519], [3.572, 6.604, 18.103], [8.9, 5.316, 19.955], [4.222, 2.699, 17.747], [9.931, 5.186, 23.596], [1.874, 5.192, 23.636], [7.442, 3.444, 21.828], [5.493, 1.833, 16.666], [0.726, 10.436, 23.216], [6.555, 6.888, 17.907], [9.968, 3.436, 21.639], [1.875, 8.685, 23.636], [7.322, 5.283, 16.024], [4.675, 5.198, 23.577], [2.4, 8.292, 17.953], [3.306, 8.691, 22.101], [10.488, 3.238, 19.488], [0.495, 5.346, 17.188], [0.638, 8.899, 18.992], [4.677, 1.697, 23.579], [0.9, 7.343, 16.596], [9.968, 6.938, 21.64], [4.717, 6.943, 21.619], [1.559, 4.179, 18.465], [3.562, 1.674, 20.066], [8.559, 5.194, 22.124], [3.288, 10.018, 17.896], [8.558, 1.694, 22.123], [0.726, 6.938, 23.218], [7.444, 6.946, 21.828], [5.967, 10.446, 23.211], [4.676, 8.695, 23.575], [7.682, 5.037, 18.25], [0.727, 3.437, 23.218], [2.188, 10.438, 21.818], [4.716, 3.441, 21.623], [6.097, 5.039, 19.556], [3.425, 8.552, 19.949], [3.581, 5.073, 20.038], [5.968, 3.445, 23.21], [5.56, 7.128, 15.211], [8.808, 10.321, 17.9], [7.116, 5.196, 23.64], [5.653, 3.509, 15.502], [2.19, 3.441, 21.821], [9.931, 8.694, 23.595], [7.275, 9.075, 18.066], [8.761, 1.854, 19.899], [1.877, 1.687, 23.635], [9.57, 4.0, 17.824], [5.968, 6.945, 23.208], [6.069, 1.551, 19.814], [7.751, 8.227, 16.225], [5.007, 6.856, 19.483], [9.688, 7.997, 15.757], [5.99, 0.074, 17.629], [3.307, 1.69, 22.104], [7.118, 1.697, 23.646], [7.44, 10.447, 21.829], [4.916, 3.222, 19.547], [7.115, 8.697, 23.641], [3.306, 5.193, 22.103], [4.537, 10.428, 19.409], [2.187, 6.941, 21.816], [8.558, 8.696, 22.122], [8.655, 8.693, 19.92], [9.276, 6.588, 17.703], [1.23, 6.417, 18.988], [4.715, 10.444, 21.622], [9.935, 1.688, 23.592], [9.966, 10.434, 21.636], [9.991, 7.171, 19.568], [9.999, 0.004, 19.435], [1.88, 0.672, 14.372], [3.268, 8.034, 15.823], [3.781, 7.453, 13.443], [4.082, 7.151, 14.957], [8.686, 1.935, 14.01], [1.378, 4.63, 15.466], [7.379, 2.022, 19.182], [2.379, 5.193, 13.156], [6.948, 3.065, 18.062], [3.054, 3.155, 14.376], [0.107, 9.766, 15.336], [0.349, 0.439, 14.373], [2.576, 4.6, 14.556], [10.386, 10.461, 12.926], [5.891, 8.768, 19.53], [6.702, 4.677, 13.608], [0.74, 1.512, 19.215], [6.723, 6.93, 16.259], [8.033, 3.053, 15.022], [6.968, 4.106, 15.045], [2.534, 5.446, 18.974], [10.164, 1.714, 14.734]]}, "structure_after_r2SCAN": {"cell_angstrom": [10.5, 10.5, 29.0], "elements": "Si O O O O O Si O O O O O Si Si O Si O O O Si O O O Si O Si Si Si O O Si Si O Si Si Si O O O Si Si O Si O O Si O O O O O Si O Si O O O O Si O Si O Si O O O O O O O O O O O O O O O Hf Hf O O O O O Hf Hf Hf Hf O O O O O O O Hf O Hf Hf O Hf O Hf Hf O O O O O Hf O O O O O O Hf O O O Hf O O Hf Hf O Hf O O Hf O Hf Hf O Hf O O O O O O Hf Hf O O O P Be O Be O O O O P P O O O O Be O P Be O", "tags": "1101111100111111100001001000011101100010000010000010101010100010111001111112221212212121112122112122222122211121121221121211111222122122111222111111111111111111111111", "positions_angstrom": [[9.885, 2.758, 11.49], [0.32, 6.051, 12.53], [5.498, 1.942, 7.924], [7.903, 9.246, 11.544], [8.761, 2.163, 12.39], [5.513, 8.118, 11.937], [2.335, 6.509, 9.605], [3.606, 5.063, 14.995], [8.62, 5.064, 6.824], [3.021, 6.167, 8.13], [3.525, 0.893, 12.472], [6.988, 4.217, 10.86], [6.352, 9.192, 11.042], [5.888, 4.184, 12.012], [4.94, 5.465, 11.789], [9.394, 6.441, 13.227], [9.053, 8.046, 13.576], [2.45, 4.68, 5.921], [6.457, 4.384, 8.153], [3.416, 8.642, 6.385], [3.221, 0.674, 7.564], [8.245, 5.955, 9.354], [1.993, 8.897, 7.181], [6.089, 3.212, 7.101], [9.378, 5.944, 14.762], [8.752, 9.887, 7.446], [2.376, 6.126, 6.615], [6.188, 8.374, 7.936], [5.011, 3.895, 6.098], [3.84, 1.571, 10.019], [4.382, 6.972, 11.89], [4.63, 1.334, 11.407], [9.232, 0.253, 6.146], [8.286, 5.155, 10.746], [1.199, 4.827, 11.914], [0.744, 7.982, 7.707], [3.233, 3.182, 7.916], [9.786, 8.64, 7.618], [1.104, 7.518, 9.242], [7.53, 5.58, 7.94], [8.826, 3.444, 6.725], [0.48, 1.343, 7.764], [0.002, 1.269, 6.204], [3.533, 9.895, 5.354], [1.778, 5.221, 10.45], [3.462, 3.5, 6.317], [7.404, 2.807, 6.254], [4.726, 8.61, 7.318], [8.807, 0.345, 8.765], [3.287, 2.171, 5.41], [8.01, 0.095, 13.907], [3.953, 1.818, 8.465], [4.325, 0.472, 14.97], [2.821, 0.724, 5.957], [3.405, 7.218, 10.615], [9.991, 2.781, 5.797], [5.178, 2.757, 11.935], [9.069, 2.975, 8.267], [8.702, 9.571, 12.92], [6.768, 6.92, 7.518], [9.789, 1.638, 8.824], [0.836, 6.633, 6.777], [3.209, 1.064, 14.034], [7.237, 9.408, 7.272], [5.736, 0.184, 11.187], [10.362, 1.78, 10.294], [0.746, 3.297, 12.201], [3.229, 7.18, 5.704], [1.272, 0.677, 5.443], [9.565, 4.201, 10.75], [8.309, 6.104, 12.067], [6.219, 8.642, 9.529], [3.169, 5.942, 17.835], [8.541, 4.558, 19.682], [3.994, 2.091, 17.346], [9.501, 4.481, 23.295], [1.444, 4.487, 23.335], [7.012, 2.739, 21.527], [5.415, 1.228, 16.456], [0.296, 9.732, 22.915], [6.17, 6.292, 17.692], [9.538, 2.731, 21.338], [1.445, 7.98, 23.335], [6.961, 4.771, 15.874], [4.245, 4.493, 23.276], [2.077, 7.711, 17.781], [2.876, 7.986, 21.8], [10.123, 2.696, 19.055], [0.034, 4.904, 16.755], [0.385, 8.26, 19.019], [4.247, 0.992, 23.278], [0.492, 6.992, 16.536], [9.538, 6.233, 21.339], [4.287, 6.238, 21.318], [1.16, 3.565, 17.986], [3.094, 0.992, 19.742], [8.129, 4.489, 21.823], [3.032, 9.407, 17.658], [8.128, 0.989, 21.822], [0.296, 6.234, 22.917], [7.014, 6.241, 21.527], [5.537, 9.741, 22.91], [4.246, 7.99, 23.274], [7.311, 4.408, 18.005], [0.297, 2.732, 22.917], [1.758, 9.733, 21.517], [4.286, 2.736, 21.322], [5.638, 4.326, 19.206], [3.066, 7.841, 19.672], [3.081, 4.356, 19.718], [5.538, 2.74, 22.91], [5.305, 6.765, 15.038], [8.824, 9.2, 17.429], [6.686, 4.491, 23.339], [5.673, 2.759, 15.096], [1.76, 2.736, 21.52], [9.501, 7.989, 23.294], [6.963, 8.311, 17.879], [8.322, 1.051, 19.58], [1.447, 0.982, 23.334], [9.206, 3.476, 17.443], [5.538, 6.24, 22.907], [5.607, 1.034, 19.493], [7.387, 7.644, 15.993], [4.606, 6.194, 19.2], [9.375, 7.912, 15.806], [5.867, -0.542, 17.474], [2.877, 0.985, 21.803], [6.688, 0.992, 23.345], [7.01, 9.742, 21.528], [4.286, 2.599, 19.239], [6.685, 7.992, 23.34], [2.876, 4.488, 21.802], [4.27, 9.806, 19.143], [1.757, 6.236, 21.515], [8.128, 7.991, 21.821], [8.255, 8.064, 19.64], [8.844, 6.032, 17.56], [0.813, 5.72, 18.68], [4.285, 9.739, 21.321], [9.505, 0.983, 23.291], [9.536, 9.729, 21.336], [9.67, 6.549, 19.317], [9.68, -0.638, 19.156], [1.844, 0.214, 14.193], [2.918, 7.463, 15.678], [3.551, 7.073, 13.317], [3.837, 6.694, 14.813], [8.699, 1.633, 13.88], [1.215, 4.33, 15.134], [6.966, 1.418, 18.92], [2.502, 4.7, 12.937], [6.797, 2.392, 17.693], [2.941, 2.687, 14.379], [0.034, 9.507, 15.271], [0.315, 0.099, 14.248], [2.497, 4.147, 14.376], [10.313, 10.076, 12.828], [5.512, 8.093, 19.302], [6.578, 4.392, 13.478], [0.286, 0.916, 18.774], [6.444, 6.37, 16.025], [8.135, 2.846, 14.789], [6.87, 3.635, 14.808], [2.11, 4.788, 18.582], [10.207, 1.432, 14.535]]}, "run_times": ["melt and quench of 2 cells with the learned potential PET-MAD, 64 runs (166 atoms): 2,256 to 5,092 s each on 4 vCPUs (AMD EPYC, Intel Xeon).", "r²SCAN relaxation, 126 runs (166 atoms): 120 to 810 s each on 16 vCPUs (AMD EPYC, Intel Xeon).", "HSE06 single point, 4 runs (166 atoms): 592 to 668 s each on 16 vCPUs (AMD EPYC, Intel Xeon)."]}